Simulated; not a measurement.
{"formula": "Ca2RhPt3Al4", "space_group": "P-4m2", "property": "plasma frequency and Fermi velocity", "method": {"name": "r²SCAN", "program": "The DFT code and BoltzTraP2 26.3.1", "known_error": "In our tests on 28 metals, its plasma frequencies missed the measured ones by 13% in the median and were mostly too high, most of all in the magnets Fe and FeSn, at 1.7 and 2.6 times the measured."}, "notes": ["BoltzTraP2 interpolated the bands from 126 irreducible k-points. The sums over the Fermi surface are at 300 K, without spin–orbit coupling. The plasma frequency is Drude's, unscreened. All electrons are taken to have one mean free path λ, which isn't calculated. Correlations that make electrons heavier are left out."], "values": {"plasma_frequency_eV": 4.3, "rms_fermi_velocity_1e5_m_per_s": 6.05, "resistivity_times_mean_free_path_1e-16_ohm_m2": 17.2, "lowest_plasma_frequency_eV": 3.85, "highest_plasma_frequency_eV": 4.5, "resistivity_times_mean_free_path_along_best_axis_1e-16_ohm_m2": 15.1, "resistivity_times_mean_free_path_along_worst_axis_1e-16_ohm_m2": 24.0}, "structure": {"cell": {"a": 4.238, "c": 10.249}, "sites": [["Ca", "2g", 0, 0.5, 0.2423], ["Rh", "1a", 0, 0, 0], ["Pt", "1b", 0.5, 0.5, 0], ["Pt", "2g", 0, 0.5, 0.6339], ["Al", "1c", 0.5, 0.5, 0.5], ["Al", "1d", 0, 0, 0.5], ["Al", "2g", 0, 0.5, 0.8769]], "relaxed_in": "r²SCAN", "starting_structure": "a calculated one from the Alexandria database"}, "ground_state": {"method": "r²SCAN", "program": "dft", "energy_above_hull_meV_per_atom": 20, "magnetic_order": "none"}, "notes_on_the_results": {"notes": ["The plasma frequency is 4.50 eV in the ab plane and 3.85 along c, with a root mean square of 4.30. On their own k-mesh, these sums have 0.36 states per eV and atom at the Fermi level.", "The resistivity times λ is 15.1 × 10⁻¹⁶ Ω m² in the ab plane and 24.0 along c, with a harmonic mean of 17.2."]}, "run_times": {"this_property": ["r²SCAN single point with band energies (10 atoms, 256 k-points, bands at 50 k-points): 18 s on 4 vCPUs (AMD EPYC).", "r²SCAN single point with band energies, 2 runs (10 atoms, 256 k-points): 14 s (bands at 126 k-points) and 17 s (bands at 320 k-points) on 16 vCPUs (AMD EPYC).", "BoltzTraP2, band interpolation and Boltzmann transport, 2 runs (10 atoms, 9 bands): 4 s (50 irreducible k-points) and 5 s (126 irreducible k-points) on 4 vCPUs (AMD EPYC).", "Together these used 10 vCPU-minutes."]}}